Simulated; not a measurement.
{"formula": "Zr2Fe3Ge", "space_group": "P6_3/mmc", "property": "surface energy and work function", "of": {"face": "(0 0 0 1)", "terminations": ["Ge, with Zr at 0.54 Å beneath it as cut", "Zr, with 3 Fe at 1.54 Å beneath it as cut"]}, "method": {"name": "r²SCAN on a slab", "program": "dft", "known_error": "In our r²SCAN tests on four faces of Fe and Ni, work functions were 0.25 to 1.0 eV too low, and Fe's mean surface energy matched measurement; other magnets' are untested."}, "notes": ["The slab was started in the crystal's magnetic order, and no other was tried at the face.", "The surface stress is rough: in our test on one face of a metal, it went from 0.8 to 1.9 N/m with the mesh and the thickness.", "The moments are sizes, for each element's outermost atoms, however deep those lie. Each is within a sphere whose radius is about 0.4 of its atom's shortest bond, so a change in that bond at the face changes the value by that alone.", "The cut breaks 27.5 Zr–Fe (2.97 Å), 13.8 Fe–Ge (2.56 Å), 13.8 Zr–Ge (2.95 Å) and 13.8 Zr–Zr (3.09 Å) bonds per nm², for the two new faces together.", "The slab's two sides differ, so its energy and stress are their means, and any pair of numbers is in the order of the terminations.", "The slab is bare and stoichiometric. A learned potential (PET-OMat) chose its cut and starting positions, from which r²SCAN relaxed it, with its middle held. A reconstruction may have been missed, and no other thickness was tried.", "The remaining notes are on the crystal's structure and ground state.", "r²SCAN puts the magnetic metals Cr, Fe and Co too low in energy beside many of their compounds, so one that has been made can seem unstable, most of all where that element is among its competing phases.", "r²SCAN can give a metal moments that are too large, or that the real one lacks, and can choose the wrong order."], "values": {"mean_surface_energy_J_per_m2": 2.28, "work_function_eV": [4.36, 2.64], "mean_tensile_surface_stress_averaged_over_directions_N_per_m": 3.5, "outer_atoms_move_out_from_slab_middle_A": [{"Ge": -0.04}, {"Zr": -0.12}], "moment_within_spheres_of_topmost_atoms_μB": [{"Zr": 0.44, "Fe": 2.5}, {"Zr": 0.83, "Fe": 2.64}], "their_moment_within_spheres_in_the_crystal_μB": [{"Zr": 0.65, "Fe": 2.34}, {"Zr": 0.65, "Fe": 2.34}]}, "structure": {"cell": {"a": 5.016, "c": 8.312}, "sites": [["Zr", "4f", "1/3", "2/3", 0.0646], ["Fe", "6h", 0.8286, 0.6572, 0.25], ["Ge", "2a", 0, 0, 0]], "relaxed_in": "r²SCAN", "starting_structure": "a calculated one from the Materials Project", "slab": {"atoms": 24, "thickness_A": 16.6, "surface_cell": {"a": 5.02, "b": 5.02, "gamma": 120.0}}}, "ground_state": {"method": "r²SCAN", "program": "dft", "energy_above_hull_meV_per_atom": 40, "magnetic_order": "ferrimagnetic"}, "notes_on_the_results": {"notes": ["Another cut of this face gives 2.25 J/m²."]}, "run_times": {"this_property": ["The learned potential PET-OMat, first guess at the structure, which DFT may not use (12 atoms): 11 s on 4 vCPUs (AMD EPYC).", "The learned potential PET-OMat, screening and relaxations of candidate slabs, 3 runs (at most 96 atoms): from 55 s (1 face) to 4.0 min (12 faces) on 16 vCPUs (AMD EPYC), summing to 6.9 min.", "r²SCAN relaxation in a fixed cell, 5 runs (spin-polarised, cell with vacuum, 5 steps): from 56 s (24 atoms, 64 k-points) to 3.0 min (48 atoms, 40 k-points) on 16 vCPUs (AMD EPYC), summing to 11 min.", "r²SCAN single point, 9 runs (spin-polarised): from 17 s (12 atoms, 968 k-points) to 2.6 min (48 atoms, 55 k-points, cell with vacuum) on 16 vCPUs (AMD EPYC), summing to 13 min.", "Together these used 8.3 vCPU-hours.", "These runs were for 5 cuts of its faces together."]}}